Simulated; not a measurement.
{"formula": "CuNb2O6", "space_group": "Pbcn", "property": "infrared spectrum", "method": {"name": "PBEsol+U (U = 7 eV on Cu), from the harmonic vibrations at Γ and the Born charges", "program": "dft", "known_error": "In our tests of r²SCAN on 200 measured infrared and Raman lines of 41 crystals, half of the frequencies were within 1.6% and nine in ten within 7%, soft ones worst, but no intensity was compared with a measurement; none of those tests was in PBEsol+U."}, "notes": ["By symmetry, the optical modes are 13Ag + 14B1g + 13B2g + 14B3g, seen in Raman spectra alone; 13B1u + 12B2u + 13B3u, seen in infrared spectra alone; and 13Au, seen in neither.", "The lines are at their harmonic, transverse frequencies. Stability away from Γ wasn't calculated. Only some are described one by one, mostly the strongest. Intensities are areas, averaged over directions and for a mole of the formula as it's written. A relative one has the largest as 100, and is null where symmetry forbids the line. Brackets give the direction of the field that is absorbed. Only the main shares of the kinetic energy are given. A line with no motion named may still stretch bonds.", "The remaining notes are on the crystal's structure and ground state.", "r²SCAN can choose the wrong magnetic order, or give one to a crystal that really has none."], "caution": "The crystal's structure or ground state is in some doubt; see the notes after the results.", "values": {"infrared_active_lines": 38, "strongest_line_cm-1": 679, "its_intensity_km_per_mol": 1778, "total_intensity_km_per_mol": 12417, "highest_polar_longitudinal_frequency_cm-1": 901, "lines": [{"frequency_cm-1": 64, "symmetry": "Ag", "relative_intensity": null, "raman_active": true, "kinetic_energy": "Nb 73%, O 27%"}, {"frequency_cm-1": 252, "symmetry": "B1u (∥ c)", "relative_intensity": 48, "raman_active": false, "kinetic_energy": "O 68%, Nb 31%"}, {"frequency_cm-1": 268, "symmetry": "B2u (∥ b)", "relative_intensity": 33, "raman_active": false, "kinetic_energy": "O 60%, Cu 34%"}, {"frequency_cm-1": 447, "symmetry": "B2u (∥ b)", "relative_intensity": 46, "raman_active": false, "kinetic_energy": "O 95%", "motion": "stretches Nb–O"}, {"frequency_cm-1": 489, "symmetry": "B1u (∥ c)", "relative_intensity": 59, "raman_active": false, "kinetic_energy": "O 97%", "motion": "stretches Nb–O"}, {"frequency_cm-1": 500, "symmetry": "B1u (∥ c)", "relative_intensity": 47, "raman_active": false, "kinetic_energy": "O 91%", "motion": "stretches Nb–O"}, {"frequency_cm-1": 517, "symmetry": "B3u (∥ a)", "relative_intensity": 49, "raman_active": false, "kinetic_energy": "O 87%", "motion": "stretches Nb–O"}, {"frequency_cm-1": 679, "symmetry": "B3u (∥ a)", "relative_intensity": 100, "raman_active": false, "kinetic_energy": "O 86%", "motion": "stretches Nb–O"}, {"frequency_cm-1": 835, "symmetry": "B2u (∥ b)", "relative_intensity": 46, "raman_active": false, "kinetic_energy": "O 93%", "motion": "stretches Nb–O"}, {"frequency_cm-1": 896, "symmetry": "B2g", "relative_intensity": null, "raman_active": true, "kinetic_energy": "O 88%", "motion": "stretches Nb–O"}], "all_absorbing_lines_cm-1": [90, 119, 129, 139, 147, 170, 180, 185, 195, 209, 219, 230, 238, 252, 255, 268, 279, 291, 306, 322, 333, 361, 393, 410, 424, 447, 456, 477, 489, 500, 517, 587, 617, 679, 701, 835, 842, 873], "their_relative_intensities": [1, 0, 5, 5, 19, 3, 0, 6, 1, 0, 7, 13, 26, 48, 18, 33, 32, 6, 0, 3, 5, 4, 2, 32, 10, 46, 10, 26, 59, 47, 49, 7, 0, 100, 16, 46, 8, 7]}, "structure": {"cell": {"a": 14.133, "b": 5.605, "c": 5.138}, "sites": [["Cu", "4c", 0, 0.1694, 0.25], ["Nb", "8d", 0.1594, 0.3151, 0.7106], ["O", "8d", 0.0843, 0.09, 0.8449], ["O", "8d", 0.0919, 0.399, 0.3918], ["O", "8d", 0.2408, 0.3687, 0.0366]], "relaxed_in": "r²SCAN", "starting_structure": "a measured one from the Crystallography Open Database"}, "ground_state": {"method": "r²SCAN", "program": "dft", "energy_above_hull_meV_per_atom": 6, "magnetic_order": "antiferromagnetic"}, "notes_on_the_results": {"notes": ["Perturbation theory here doesn't take r²SCAN with spin, so the crystal was relaxed again in PBEsol+U, with a U of 7 eV on Cu. These results are for that crystal, and the structure that is given is the one from which it began. The new cell is 0.6% smaller, and its gap on the k-mesh is 2.01 eV.", "The Born charges, as means over directions and each element's atoms, are 2.67 for Cu, 6.32 for Nb and −2.55 for O.", "The remaining notes are on the crystal's structure and ground state.", "Without a U, the gap in r²SCAN of a compound with moments on an open d shell can be several times too narrow."]}, "run_times": {"this_property": ["PBEsol+U single point, 2 runs (36 atoms, 24 k-points, spin-polarised): 48 s to 2.5 min each on 4 vCPUs (AMD EPYC).", "PBEsol+U single point (36 atoms, 100 k-points, spin-polarised): 54 s on 16 vCPUs (AMD EPYC).", "PBEsol+U search for the lowest filling of the orbitals (36 atoms, 9 k-points, spin-polarised, light settings): 35 s on 4 vCPUs (AMD EPYC).", "PBEsol+U relaxation (36 atoms, 24 k-points, spin-polarised, 6 steps): 93 s on 16 vCPUs (AMD EPYC).", "PBEsol+U single point with band energies, 2 runs (36 atoms, 100 k-points, spin-polarised): 64 s (bands at 40 k-points) and 69 s (bands at 12 k-points) on 16 vCPUs (AMD EPYC).", "PBEsol+U DFPT Γ-point phonons, permittivity and Born charges with their ground state (36 atoms, 40 k-points, 160-point k-mesh for the field's response in a reduced basis, spin-polarised): 2.1 h on 16 vCPUs (Intel Xeon).", "Together these used 35 vCPU-hours."]}}